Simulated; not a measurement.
{"film": "fluorosilicate glass (SiOF) with 7% F", "guest": "La", "method": "Plane-wave PAW DFT in our DFT code, at Γ, in fixed periodic cells with one added atom of the guest. Many starts were proposed by a learned potential, and r²SCAN found every structure here, with a cutoff of 330 eV, coarse grids and a held total spin. Energies are single points at those structures, with a free spin and the program's search for lower electronic states, in r²SCAN, r²SCAN+rVV10 and PBEsol at 570 eV, and in HSE06 and DD-PBE0 at 510 eV. (The cutoffs are smooth, and the program's warnings quote their upper ends, 10% higher.) Another method may prefer another site, spin or path than r²SCAN's. DD-PBE0 is PBE0 with 1/ε∞ of exact exchange, here 0.48. A full shell with a wide gap was tested for a magnetic state only in r²SCAN. There is no spin–orbit coupling, and no thermal or zero-point term. A cell's highest filled and lowest empty Kohn–Sham levels are given where they lie at the guest, shifted for its images, which can put them outside the gap.", "cells": "The film is modelled by 5 periodic cells, with no surface, which were chosen from 12 for a low energy and a wide gap. Each was built from chosen groups, with no dangling bond, by Wooten, Winer and Weaire's bond switching on our own rough springs, at a chosen 2.1 g/cm³, so its chemistry is assumed, and a deposited film has more defects. The learned potential PET-MAD-S 1.6 then relaxed each, with or without a brief anneal, and kept whichever of 50 or more local disturbances lowered it, and r²SCAN+rVV10 relaxed it to zero stress. This record uses 3 of them.", "check_against_measurements": "We found no measured energy of solution or charge level to check these against. Ten ions' bonds in silica, two silicate glasses and As₂Se₃ were a mean of 3.7% from those in X-ray absorption, and mostly too long, which missed our mark of 3%. The measured ions have compensating charges nearby, which these lack, and six are in a glass of another composition.", "known_errors": "Cells scatter by a median 0.14 eV, and in 10 trials another seed's first search moved the stablest energy by a mean of 0.15 eV (each about 6% of a typical one), and at worst by 0.65 eV. In cells four times as large, 9 energies at charge +1 moved by a mean of 0.02 eV (about 1%), 16 at +2 by 0.10 eV (2%), and 10 at higher charges by 0.25 eV (5%), and at worst by 0.53 eV. About a tenth of charged sites have a potential that is centred away from the guest, and can be further off. VASP's r²SCAN, at the same structures, differed from 21 energies of solution by a mean of 0.04 eV (1.5%). A search twice as hard found a site over 0.1 eV lower for 16 of 81 charges, and ended that much higher for 3. Real films have rarer and deeper sites, and other defects, than a few small cells do, and their density may differ.", "film_alone": {"atoms_in_a_cell": {"Si": 36, "F": 8, "O": 68}, "density_g_per_cm3": 2.2, "r²SCAN_permittivity_at_Γ_as_a_median_of_three_cells": {"static": 3.58, "optical": 2.07}, "gap_at_Γ_eV": {"r²SCAN": 6.57, "r²SCAN+rVV10": 6.45, "PBEsol": 5.86, "HSE06": 7.68, "DD-PBE0": 10.86}}, "definitions": "An energy of solution is that of moving one atom from its own crystal (fcc La, relaxed in each semilocal method on a dense mesh), or from the vacuum, to the lowest site found in a cell. Any electrons go to or from the middle of that method's gap. A real contact sets another Fermi level, and each eV higher adds the charge × 1 eV, so a negative energy needn't mean that the metal dissolves. A charge is the whole cell's, and needn't be the guest's oxidation state. Its images are corrected by Kumagai and Oba's scheme. Charges from 0 to +3 were tried. A learned potential relaxed over 100 starts in a cell, in its voids and its bonds, and at each charge r²SCAN relaxed the lowest few and some others. In cell 2 r²SCAN also started from low sites found there for Y. The guest replaces no atom, so a slow reaction with the film could end lower. A charge has values only if r²SCAN leaves no loose electron, hole or spin in the film in at least half of the cells, though the film's own bonds may take up or give a pair of electrons. A level under 0 or over the gap lies in a band. Two of the film's atoms count as bonded up to 0.33 Å over their covalent radii's sum, unless both are Si, Ge, B or P and they share two or more N, O or C neighbours. A bond is listed as broken or made only if their distance also changes by over 0.5 Å, and a metal's contacts with metals, Si or Ge aren't listed.", "stablest_charge_at_mid-gap": {"r²SCAN": "+1", "r²SCAN+rVV10": "+1", "PBEsol": "+1", "HSE06": "+1", "DD-PBE0": "+1"}, "its_mean_energy_of_solution_eV": {"from_its_crystal": {"r²SCAN": -1.79, "r²SCAN+rVV10": -1.99, "PBEsol": -1.56}, "from_the_free_atom": {"r²SCAN": -5.72, "r²SCAN+rVV10": -6.2, "PBEsol": -6.31, "HSE06": -5.8, "DD-PBE0": -5.93}}, "references'_moments_μB": {"the_free_atom": {"r²SCAN": 3.0, "r²SCAN+rVV10": 3.0, "PBEsol": 1.0, "HSE06": 1.0, "DD-PBE0": 3.0}}, "mean_charge_levels_over_the_valence_edge_eV": {"r²SCAN": {"+3/+1": 2.22, "+1/0": 5.42}, "r²SCAN+rVV10": {"+3/+1": 2.21, "+1/0": 5.39}, "PBEsol": {"+3/+1": 1.81, "+1/0": 5.16}, "HSE06": {"+3/+1": 3.07, "+1/0": 6.37}, "DD-PBE0": {"+3/+1": 5.18, "+1/0": 8.42}}, "methods_agree_on": {"the_stablest_charge": true, "the_sign_from_its_crystal": true, "the_sign_from_the_free_atom": true}, "by_charge": {"0": {"mean_from_its_crystal_eV": {"r²SCAN": 0.34, "r²SCAN+rVV10": 0.18, "PBEsol": 0.67}, "mean_from_the_free_atom_eV": {"r²SCAN": -3.59, "r²SCAN+rVV10": -4.03, "PBEsol": -4.08, "HSE06": -3.27, "DD-PBE0": -2.94}, "r²SCAN_lowest_sites": {"cell 1": {"from_its_crystal_eV": 0.47, "film's_bonds_changed": {"broken": {"Si–F": 1}}, "neighbours_Å": "F 2.13, F 2.71, O 2.83, O 2.89, O 3.11, Si 3.12", "guest's_Bader_charge_e": 1.65, "cell's_moment_μB": 1.0, "guest's_Hirshfeld_moment_μB": 0.7, "highest_filled_level": {"over_the_film's_valence_edge_eV": 5.72, "share_on_the_guest": 0.58}, "atoms_within_3.6_Å_of_the_guest_xyz": "F 0.99 0.02 1.88; F -0.17 2.70 0.06; O -2.21 -1.32 -1.16; O -0.75 -2.76 0.37; O 2.79 1.35 -0.26; Si 0.68 -0.54 -2.99; O 0.46 -2.13 -2.48; Si -1.92 -2.89 -0.77"}, "cell 2": {"from_its_crystal_eV": 0.23, "film's_bonds_changed": {"broken": {"Si–F": 1, "Si–O": 1}}, "neighbours_Å": "F 2.11, O 2.20, O 2.54, O 2.72, O 2.98, O 3.02, F 3.22", "guest's_Bader_charge_e": 2.13, "cell's_moment_μB": 1.0, "guest's_Hirshfeld_moment_μB": 0.23, "highest_filled_level": {"over_the_film's_valence_edge_eV": 4.59, "share_on_the_guest": 0.16}, "lowest_empty_level": {"over_the_film's_valence_edge_eV": 6.25, "share_on_the_guest": 0.24}, "atoms_within_3.6_Å_of_the_guest_xyz": "F -1.28 1.62 -0.41; O 1.58 -0.05 -1.53; O 1.74 1.30 1.32; O -1.30 -2.14 -1.05; O 2.30 -1.26 1.42; O 0.60 -2.93 0.42; Si 1.76 -0.01 2.53; F -1.94 -0.03 2.57; Si -0.78 -3.46 -0.22"}, "cell 3": {"from_its_crystal_eV": 0.31, "film's_bonds_changed": {"broken": {"Si–O": 2}}, "neighbours_Å": "O 2.18, O 2.20, O 2.63, F 2.69, O 2.82, O 2.85", "guest's_Bader_charge_e": 2.14, "cell's_moment_μB": 1.0, "guest's_Hirshfeld_moment_μB": 0.21, "highest_filled_level": {"over_the_film's_valence_edge_eV": 4.29, "share_on_the_guest": 0.15}, "lowest_empty_level": {"over_the_film's_valence_edge_eV": 5.92, "share_on_the_guest": 0.27}, "atoms_within_3.6_Å_of_the_guest_xyz": "O -1.44 -1.55 0.49; O 1.87 -1.09 -0.43; O 0.07 0.01 2.63; F -0.18 -1.43 -2.27; O 0.45 2.71 -0.66; O -0.52 2.26 1.66; Si 0.86 1.58 2.54; Si 3.35 -0.58 -0.38; F -2.55 0.46 -2.24; Si -0.52 3.37 0.49; O 0.94 1.73 -2.93; Si -2.37 -1.98 1.71"}}}, "+1": {"mean_from_its_crystal_eV": {"r²SCAN": -1.79, "r²SCAN+rVV10": -1.99, "PBEsol": -1.56}, "mean_from_the_free_atom_eV": {"r²SCAN": -5.72, "r²SCAN+rVV10": -6.2, "PBEsol": -6.31, "HSE06": -5.8, "DD-PBE0": -5.93}, "r²SCAN_lowest_sites": {"cell 1": {"from_its_crystal_eV": -1.79, "charge_correction_in_that_eV": 0.53, "film's_bonds_changed": {"broken": {"Si–F": 1}}, "neighbours_Å": "F 2.07, O 2.43, F 2.53, F 2.57, O 2.61, O 2.90, F 2.90, O 2.92", "guest's_Bader_charge_e": 2.34, "cell's_moment_μB": 0, "highest_filled_level": {"over_the_film's_valence_edge_eV": 1.91, "share_on_the_guest": 0.01}, "lowest_empty_level": {"over_the_film's_valence_edge_eV": 4.53, "share_on_the_guest": 0.96}, "atoms_within_3.6_Å_of_the_guest_xyz": "F 1.60 -0.39 1.26; O -0.95 -1.84 -1.27; F 0.99 2.33 0.00; F 1.53 -0.25 -2.05; O -2.45 0.21 -0.88; O -1.16 -0.28 2.64; F -0.52 1.55 -2.39; O -2.15 1.58 1.18; O 0.53 -3.25 0.30; Si -2.59 -1.23 -1.97; Si -3.24 1.34 -0.04; Si -0.56 -3.38 -0.91; Si -2.00 1.12 2.73"}, "cell 2": {"from_its_crystal_eV": -1.96, "charge_correction_in_that_eV": 0.51, "film's_bonds_changed": {"broken": {"Si–F": 1}}, "neighbours_Å": "F 2.08, O 2.46, F 2.56, O 2.60, O 2.61, O 2.69, O 2.72, F 3.16", "guest's_Bader_charge_e": 2.32, "cell's_moment_μB": 0, "highest_filled_level": {"over_the_film's_valence_edge_eV": 1.72, "share_on_the_guest": 0.01}, "lowest_empty_level": {"over_the_film's_valence_edge_eV": 4.76, "share_on_the_guest": 0.96}, "atoms_within_3.6_Å_of_the_guest_xyz": "F 1.11 1.08 -1.38; O -2.41 0.32 -0.41; F 1.12 -0.96 2.09; O -0.44 -2.41 -0.86; O -0.55 2.44 0.75; O -1.66 0.61 2.02; O -1.82 -1.69 1.12; F 2.84 -1.39 0.03; Si -2.94 -0.37 1.29; Si -1.68 -2.94 0.12; Si -1.62 2.22 2.01"}, "cell 3": {"from_its_crystal_eV": -1.64, "charge_correction_in_that_eV": 0.51, "film's_bonds_changed": {"broken": {"Si–F": 1, "Si–O": 1}, "made": {"Si–Si": 1}}, "neighbours_Å": "F 2.07, O 2.18, O 2.70, F 2.70, O 2.73, O 2.73", "cell's_moment_μB": 0, "lowest_empty_level": {"over_the_film's_valence_edge_eV": 5.0, "share_on_the_guest": 0.92}, "atoms_within_3.6_Å_of_the_guest_xyz": "F 0.25 2.04 0.24; O -0.04 -0.89 1.99; O 2.46 -0.61 -0.94; F -0.28 -2.33 -1.34; O 0.83 0.37 -2.57; O -2.66 0.21 0.58; Si 2.29 -0.37 -2.56; Si -1.22 -1.22 3.02; O -1.25 1.91 -2.68"}}}, "+2": {"mean_from_its_crystal_eV": {"r²SCAN": -0.41, "r²SCAN+rVV10": -0.67, "PBEsol": 0.1}, "mean_from_the_free_atom_eV": {"r²SCAN": -4.34, "r²SCAN+rVV10": -4.89, "PBEsol": -4.65, "HSE06": -4.61, "DD-PBE0": -5.32}, "r²SCAN_lowest_sites": {"cell 1": {"from_its_crystal_eV": -0.59, "charge_correction_in_that_eV": 1.89, "film's_bonds_changed": {"broken": {"Si–F": 1}}, "neighbours_Å": "F 2.03, F 2.51, F 2.57, O 2.60, O 2.71, O 2.96, O 2.99, O 3.04", "guest's_Bader_charge_e": 2.37, "cell's_moment_μB": 1.0, "guest's_Hirshfeld_moment_μB": 0.01, "highest_filled_level": {"over_the_film's_valence_edge_eV": -0.39, "share_on_the_guest": 0.01}, "lowest_empty_level": {"over_the_film's_valence_edge_eV": 2.52, "share_on_the_guest": 0.05}, "atoms_within_3.6_Å_of_the_guest_xyz": "F 1.66 -0.33 1.14; F 0.73 2.38 -0.27; F 1.32 -0.15 -2.20; O -1.14 -1.68 -1.63; O -1.28 -0.11 2.39; O -2.32 1.63 0.85; O -2.72 0.27 -1.19; O 0.32 -3.03 -0.02; F -0.78 1.65 -2.76; Si -2.16 1.28 2.44; Si -2.54 -0.96 -2.26; Si -0.78 -3.25 -1.21"}, "cell 2": {"from_its_crystal_eV": -0.5, "charge_correction_in_that_eV": 1.92, "film's_bonds_changed": {"broken": {"Si–F": 1}}, "neighbours_Å": "F 2.03, F 2.54, O 2.58, O 2.65, F 2.77, O 2.78, O 3.08, O 3.12, O 3.29", "guest's_Bader_charge_e": 2.35, "cell's_moment_μB": 1.0, "guest's_Hirshfeld_moment_μB": 0.01, "highest_filled_level": {"over_the_film's_valence_edge_eV": -0.55, "share_on_the_guest": 0.0}, "lowest_empty_level": {"over_the_film's_valence_edge_eV": 2.27, "share_on_the_guest": 0.03}, "atoms_within_3.6_Å_of_the_guest_xyz": "F 1.09 1.11 -1.31; F 0.76 -0.91 2.25; O -0.77 -2.37 -0.67; O -0.82 2.37 0.87; F 2.47 -1.24 0.14; O -2.75 0.32 -0.25; O -2.04 0.63 2.21; O -2.24 -1.74 1.30; O 0.15 -1.52 -2.91; Si -3.02 -0.31 1.30; Si 0.01 -2.88 -2.07"}, "cell 3": {"from_its_crystal_eV": -0.15, "charge_correction_in_that_eV": 1.91, "film's_bonds_changed": "none", "neighbours_Å": "O 2.58, O 2.58, O 2.66, O 2.75, O 2.88, O 3.00, O 3.17", "guest's_Bader_charge_e": 1.75, "cell's_moment_μB": 1.0, "guest's_Hirshfeld_moment_μB": 0.8, "highest_filled_level": {"over_the_film's_valence_edge_eV": 2.69, "share_on_the_guest": 0.71}, "lowest_empty_level": {"over_the_film's_valence_edge_eV": 3.15, "share_on_the_guest": 0.91}, "atoms_within_3.6_Å_of_the_guest_xyz": "O -0.07 -1.80 1.84; O 2.15 0.27 -1.39; O -0.07 2.60 0.54; O 0.06 -0.33 -2.73; O 0.66 -2.79 -0.31; O -1.90 1.32 1.91; O 0.73 0.27 3.07; Si 1.66 0.04 -2.95; Si 0.92 -2.99 1.29; Si -0.19 -1.04 3.31; Si -1.28 2.81 1.66"}}}, "+3": {"mean_from_its_crystal_eV": {"r²SCAN": 0.34, "r²SCAN+rVV10": 0.03, "PBEsol": 0.68}, "mean_from_the_free_atom_eV": {"r²SCAN": -3.59, "r²SCAN+rVV10": -4.18, "PBEsol": -4.07, "HSE06": -4.24, "DD-PBE0": -5.43}, "r²SCAN_lowest_sites": {"cell 1": {"from_its_crystal_eV": 0.22, "charge_correction_in_that_eV": 3.99, "film's_bonds_changed": "none", "neighbours_Å": "O 2.41, F 2.42, O 2.48, F 2.50, O 2.66, O 3.00, O 3.14", "guest's_Bader_charge_e": 2.42, "cell's_moment_μB": 0, "lowest_empty_level": {"over_the_film's_valence_edge_eV": 0.48, "share_on_the_guest": 0.97}, "atoms_within_3.6_Å_of_the_guest_xyz": "O -2.39 0.27 -0.10; F 0.38 -0.33 2.37; O 0.25 -2.46 0.09; F 1.08 0.98 -2.03; O -1.31 1.97 1.23; O 2.24 -1.62 -1.14; O 1.06 2.63 1.35; O -1.77 -2.22 1.54; Si -2.85 1.49 0.97; O -2.02 0.98 -2.50; Si -2.94 -0.03 -1.65; Si 1.89 -2.82 -0.09; O -2.39 -1.53 -1.90; Si -0.39 3.34 1.08"}, "cell 2": {"from_its_crystal_eV": 0.28, "charge_correction_in_that_eV": 3.99, "film's_bonds_changed": "none", "neighbours_Å": "O 2.44, F 2.44, O 2.46, O 2.53, O 2.66, F 2.75, O 2.82", "guest's_Bader_charge_e": 2.4, "cell's_moment_μB": 0, "lowest_empty_level": {"over_the_film's_valence_edge_eV": 0.62, "share_on_the_guest": 0.97}, "atoms_within_3.6_Å_of_the_guest_xyz": "O 1.94 0.09 1.47; F 1.36 -1.81 -0.92; O -2.44 -0.23 -0.06; O -1.17 -1.90 1.19; O -1.53 1.10 -1.88; F -0.05 0.14 2.74; O 2.56 0.85 -0.82; Si -2.77 -1.54 0.90; Si -3.03 0.62 -1.36; Si 3.30 0.42 0.58; O 1.81 -0.31 -2.91; Si 1.54 0.21 3.09; Si 1.53 -1.86 -2.57"}, "cell 3": {"from_its_crystal_eV": 0.52, "charge_correction_in_that_eV": 3.99, "film's_bonds_changed": "none", "neighbours_Å": "F 2.39, O 2.51, O 2.53, O 2.56, O 2.58, O 2.61, O 2.71", "guest's_Bader_charge_e": 2.36, "cell's_moment_μB": 0, "lowest_empty_level": {"over_the_film's_valence_edge_eV": 0.77, "share_on_the_guest": 0.96}, "atoms_within_3.6_Å_of_the_guest_xyz": "F 0.49 -0.18 -2.33; O 2.05 -1.42 -0.23; O 0.15 -2.30 1.05; O -0.46 1.00 2.31; O 2.39 0.97 -0.03; O 0.55 2.47 0.65; O -2.16 -1.39 -0.88; Si 1.71 -2.73 0.74; Si -0.35 2.65 2.02; Si 2.14 2.60 0.17; Si 3.35 -0.36 -0.15; Si -1.53 0.11 3.25"}}}}, "run_times": ["the guest's starting places, by geometry alone, 3 runs: 11 to 15 s each on 4 vCPUs (AMD EPYC).", "relaxations with a learned potential, and not DFT, 24 runs (113 atoms): 3 to 40 s each on one shared H100.", "relaxations at each charge, in r²SCAN at the searches' cutoff, in our DFT code, 3 runs (113 atoms): 137 to 143 s each on one H200.", "relaxations at each charge, in r²SCAN at the searches' cutoff, in our DFT code, 6 runs (113 atoms): 73 to 1,062 s each on 4 vCPUs (AMD EPYC, Intel Xeon).", "single points in r²SCAN, then r²SCAN+rVV10, then PBEsol, with the search for lower states, in our DFT code, 15 runs (112 to 113 atoms): 63 to 551 s each on 8 vCPUs (AMD EPYC, AMD EPYC 9755, Intel Xeon).", "single points in HSE06, then DD-PBE0, with the search for lower states, in our DFT code, 5 runs (112 to 113 atoms): 13 to 21 s each on one H200.", "relaxations of the film with the guest taken out, in r²SCAN at the searches' cutoff, in our DFT code, 5 runs (112 atoms): 295 to 2,289 s each on 4 vCPUs (AMD EPYC 9755, Intel Xeon).", "single points in r²SCAN, with the search for lower states, in our DFT code, 5 runs (112 atoms): 43 to 182 s each on 8 vCPUs (AMD EPYC, AMD EPYC 9755, AMD EPYC 9845).", "single points in HSE06, then DD-PBE0, with the search for lower states, in our DFT code, 6 runs (113 atoms): 16 to 29 s each on one H100.", "single points in HSE06, then DD-PBE0, with the search for lower states, in our DFT code, 4 runs (113 atoms): 257 to 1,247 s each on 16 vCPUs (AMD EPYC, AMD EPYC 9755, Intel Xeon).", "the free atom in r²SCAN, in our DFT code (1 atoms): 119 s on 8 vCPUs (AMD EPYC).", "the free atom in r²SCAN+rVV10, in our DFT code (1 atoms): 150 s on 8 vCPUs (AMD EPYC).", "the free atom in PBEsol, in our DFT code (1 atoms): 238 s on 8 vCPUs (AMD EPYC).", "the free atom in HSE06, in our DFT code (1 atoms): 66 s on 8 vCPUs (AMD EPYC).", "the free atom in DD-PBE0, in our DFT code (1 atoms): 468 s on 8 vCPUs (AMD EPYC).", "the guest's own crystal, relaxed in r²SCAN, in our DFT code (1 atoms): 37 s on 8 vCPUs (AMD EPYC).", "the guest's own crystal, relaxed in r²SCAN+rVV10, in our DFT code (1 atoms): 22 s on 8 vCPUs (AMD EPYC).", "the guest's own crystal, relaxed in PBEsol, in our DFT code (1 atoms): 11 s on 8 vCPUs (AMD EPYC)."]}